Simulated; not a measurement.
{"formula": "Sr6CdHf(BO3)6", "space_group": "R-3", "property": "phonon spectrum", "method": {"name": "harmonic phonons by finite displacements in r²SCAN", "program": "The DFT code for the forces and phonopy 4.13 for the interpolation, with our own scripts for the force constants and sums", "known_error": "In our tests of r²SCAN on insulators without moments, the highest optical frequency at Γ, without any longitudinal shift, was typically 1.3% from the measured one (91 crystals) and the entropy at 298 K 1.2% (62), with nine in ten within about 6 and 4%, but one soft polar mode was 30% too low."}, "notes": ["The force constants are from frozen waves at 4 distinct wavevectors, on a superlattice that is at least 15 Å across.", "The LO–TO splitting is from Born charges and ε∞ found by perturbation theory with r²SCAN.", "The optical frequencies at Γ are without the shift of the longitudinal modes.", "The sums over the modes are given whether or not the crystal survives to each temperature, and leave out anharmonicity and thermal expansion.", "An instability between the calculated wavevectors could be missed, as could a weak one to a uniform strain.", "The Debye temperature is that of a Debye spectrum with the same mean frequency, and can lie far from the usual one, which rests on the sound waves.", "The dispersion's lines are in the reciprocal axes of the conventional cell, and run from Γ up to the wave that doubles the primitive cell. A point with * is interpolated, which is least sure for the lowest branches, and can make a real mode imaginary. At ζ = 0 the longitudinal modes have their shift for that direction. Only the lowest and the highest modes are listed, and … stands for the rest.", "Wavevectors q are in the reciprocal axes of the conventional cell. After ≡ comes the shortest equivalent one.", "The values leave out spin–orbit coupling.", "The remaining notes are on the crystal's structure and ground state.", "The gap in r²SCAN is typically 20 to 30% too narrow, by our tests."], "values": {"has_imaginary_modes": false, "highest_frequency_cm-1": 1372, "optical_frequencies_at_gamma_cm-1": [81, 85, 85, 92, 97, 97, 98, 100, 100, 106, 126, 126, 128, 129, 129, 139, 146, 148, 153, 153, 158, 158, 173, 173, 175, 175, 182, 197, 199, 199, 202, 207, 207, 230, 233, 233, 235, 235, 237, 251, 255, 255, 257, 257, 265, 285, 285, 299, 299, 327, 339, 339, 344, 344, 344, 368, 378, 572, 573, 573, 573, 573, 577, 615, 628, 628, 629, 629, 640, 732, 732, 739, 750, 750, 755, 927, 936, 936, 942, 942, 963, 1162, 1168, 1168, 1201, 1201, 1281, 1311, 1311, 1322, 1322, 1328, 1339], "highest_longitudinal_frequency_at_gamma_cm-1": 1372, "frequencies_at_zone_boundary_cm-1": {"q = (1/2, 0, 1/2)": [55, 65, 67, 73, 81, 87, 89, 92, 93, 99, 102, 105, 109, 120, 120, 124, 131, 135, 137, 140, 146, 149, 149, 156, 164, 165, 172, 173, 182, 184, 191, 196, 199, 203, 206, 218, 225, 229, 234, 236, 241, 245, 246, 262, 264, 266, 269, 280, 281, 290, 295, 312, 322, 332, 342, 348, 353, 356, 370, 400, 567, 573, 574, 576, 576, 580, 615, 625, 627, 629, 630, 646, 732, 736, 741, 750, 752, 754, 931, 936, 939, 940, 942, 963, 1175, 1175, 1189, 1194, 1213, 1279, 1308, 1322, 1329, 1331, 1344, 1353], "q = (0, 0, 3/2) ≡ (0, 1, 1/2)": [57, 57, 78, 78, 78, 80, 88, 88, 94, 98, 98, 101, 111, 111, 121, 124, 124, 133, 142, 142, 144, 144, 153, 159, 159, 164, 177, 177, 181, 187, 190, 203, 203, 207, 207, 225, 226, 226, 228, 233, 240, 240, 252, 256, 256, 267, 267, 276, 276, 310, 312, 312, 320, 332, 336, 336, 351, 351, 379, 396, 573, 573, 575, 575, 578, 586, 622, 622, 623, 625, 625, 650, 733, 733, 742, 753, 754, 754, 930, 938, 938, 941, 941, 963, 1180, 1181, 1181, 1182, 1182, 1276, 1309, 1309, 1322, 1342, 1360, 1360], "q = (0, 1/2, 1) ≡ (1/2, 1/2, 0)": [59, 72, 73, 77, 78, 82, 86, 94, 95, 98, 103, 103, 106, 109, 116, 124, 127, 134, 141, 142, 148, 150, 150, 154, 158, 162, 168, 176, 178, 186, 193, 197, 205, 205, 211, 219, 226, 231, 232, 235, 235, 246, 247, 257, 269, 270, 272, 282, 287, 293, 299, 300, 316, 328, 344, 346, 353, 364, 369, 396, 570, 571, 574, 575, 577, 583, 621, 623, 626, 628, 629, 647, 732, 735, 742, 752, 753, 757, 930, 937, 939, 940, 942, 962, 1168, 1172, 1178, 1183, 1194, 1290, 1313, 1314, 1315, 1342, 1352, 1362]}, "dispersion_cm-1": {"(ζ, 0, 0)": {"ζ = 0": [0, 0, 0, 81, 85, 89, 91, 97, 97, 98, 100, 101, 105, 126, 128, 129, 129, 132, 139, "…", 1311, 1322, 1322, 1328, 1339, 1372], "ζ = 3/4*": [58, 70, 76, 79, 82, 85, 88, 91, 95, 100, 100, 101, 105, 110, 114, "…", 1312, 1317, 1346, 1349, 1361], "ζ = 3/2": [59, 72, 73, 77, 77, 82, 86, 93, 95, 98, 103, 103, 106, 109, 116, "…", 1314, 1315, 1342, 1352, 1362]}, "(ζ, ζ, 0)": {"ζ = 0": [0, 0, 0, 81, 85, 89, 91, 97, 97, 98, 100, 101, 105, 126, 128, 129, 129, 132, 139, "…", 1311, 1322, 1322, 1328, 1339, 1372], "ζ = 1/3*": [46, 52, 76, 78, 84, 84, 89, 89, 93, 99, 103, 104, 107, 110, 115, "…", 1315, 1316, 1339, 1347, 1366], "ζ = 1/2": [59, 72, 73, 77, 77, 82, 86, 93, 95, 98, 103, 103, 106, 109, 116, "…", 1314, 1315, 1342, 1352, 1362]}, "(0, 0, ζ)": {"ζ = 0": [0, 0, 0, 85, 85, 85, 91, 97, 97, 98, 100, 100, 111, 126, 126, 129, 129, 130, 139, 148, 153, 153, 153, "…", 1293, 1311, 1311, 1322, 1322, 1328, 1339], "ζ = 3/4*": [72, 72, 75, 76, 76, 81, 85, 85, 88, 100, 100, 103, 114, 114, 122, 134, 134, 136, 143, 143, 146, 147, "…", 1308, 1309, 1309, 1314, 1347, 1347, 1351], "ζ = 3/2": [57, 57, 78, 78, 78, 80, 88, 88, 94, 98, 98, 101, 111, 111, 121, 124, 124, 133, 142, 142, 144, 144, 153, "…", 1276, 1309, 1309, 1322, 1342, 1360, 1360]}}, "density_of_states": {"bin_width_cm-1": 100, "percent_of_modes": [10, 23, 19, 10, 0, 6, 6, 6, 0, 6, 0, 5, 1, 6]}, "mean_frequency_cm-1": 463, "mean_frequency_by_element_cm-1": {"Sr": 132, "Cd": 123, "Hf": 167, "B": 893, "O": 464}, "debye_temperature_of_the_mean_frequency_K": 887, "widest_gap_cm-1": 198, "branch_groups": [{"branches": 59, "range_cm-1": [0, 379], "kinetic_energy_percent": {"O": 54, "Sr": 30}}, {"branches": 1, "range_cm-1": [385, 408], "kinetic_energy_percent": {"O": 85, "B": 11}}, {"branches": 6, "range_cm-1": [567, 586], "kinetic_energy_percent": {"O": 92}}, {"branches": 5, "range_cm-1": [615, 632], "kinetic_energy_percent": {"O": 88, "B": 11}}, {"branches": 1, "range_cm-1": [640, 650], "kinetic_energy_percent": {"O": 85, "B": 15}}, {"branches": 6, "range_cm-1": [731, 757], "kinetic_energy_percent": {"B": 77, "O": 23}}, {"branches": 5, "range_cm-1": [927, 942], "kinetic_energy_percent": {"O": 99}}, {"branches": 1, "range_cm-1": [962, 964], "kinetic_energy_percent": {"O": 99}}, {"branches": 12, "range_cm-1": [1162, 1372], "kinetic_energy_percent": {"B": 73, "O": 27}}], "zero_point_energy_meV_per_atom": 86.0, "vibrational_free_energy_meV_per_atom": {"50 K": 86, "100 K": 84, "200 K": 74, "298 K": 56, "600 K": -29, "1000 K": -194}, "vibrational_entropy_J_per_K_mol_atoms": {"50 K": 1.6, "100 K": 5.8, "200 K": 13.7, "298 K": 19.9, "600 K": 33.5, "1000 K": 45.1}, "isochoric_heat_capacity_J_per_K_mol_atoms": {"50 K": 3.6, "100 K": 8.7, "200 K": 14.1, "298 K": 17.1, "600 K": 21.6, "1000 K": 23.5}, "isochoric_specific_heat_at_298_K_J_per_g_K": 0.468, "mean_on_site_force_constant_N_per_m": {"Sr": 112, "Cd": 127, "Hf": 438, "B": 613, "O": 301}, "rms_displacement_along_one_axis_at_298_K_Å": {"Sr": 0.091, "Cd": 0.084, "Hf": 0.067, "B": 0.082, "O": 0.098}, "rms_displacement_along_one_axis_at_0_K_Å": {"Sr": 0.042, "Cd": 0.038, "Hf": 0.029, "B": 0.053, "O": 0.06}, "rms_displacement_by_axis_at_298_K_Å": {"Sr": {"c": 0.089, "perpendicular to c": 0.092}, "Cd": {"c": 0.08, "perpendicular to c": 0.086}, "Hf": {"c": 0.062, "perpendicular to c": 0.069}, "B": {"c": 0.081, "perpendicular to c": 0.082}, "O": {"c": 0.093, "perpendicular to c": 0.1}}}, "structure": {"cell": {"a": 12.229, "c": 9.318}, "sites": [["Sr", "18f", 0.0343, 0.467, 0.3125], ["Cd", "3a", 0, 0, 0], ["Hf", "3b", 0, 0, 0.5], ["B", "18f", 0.0599, 0.1947, 0.2364], ["O", "18f", 0.0092, 0.265, 0.1883], ["O", "18f", 0.031, 0.8666, 0.1533], ["O", "18f", 0.0443, 0.1591, 0.3817]], "relaxed_in": "r²SCAN", "starting_structure": "a calculated one from the Materials Cloud three-dimensional crystals database, as copied in the data set Massive Atomic Diversity"}, "ground_state": {"method": "r²SCAN", "program": "dft", "energy_above_hull_meV_per_atom": 0, "magnetic_order": "none"}, "notes_on_the_results": {"notes": ["The zone's boundary is listed only where a wave doubles the cell. The softest mode there has 53% of its kinetic energy on Sr, 26% on Hf and 18% on O. Sr moves furthest."]}, "run_times": {"this_property": ["r²SCAN single point (32 atoms, 32 k-points): 21 s on 4 vCPUs (AMD EPYC).", "r²SCAN single point, 149 runs: from 9 s (32 atoms, 32 k-points) to 31 s (64 atoms, 16 k-points) on 16 vCPUs (AMD EPYC), summing to 49 min.", "r²SCAN DFPT permittivity and Born charges with their ground state (32 atoms, 3×3×3 k-mesh, further k-points of its own for the field's response): 21 s on 16 vCPUs (AMD EPYC).", "phonopy, phonon spectrum and thermal properties from given force constants (32 atoms): 16 s on 4 vCPUs (Intel Xeon).", "phonopy, phonon density of states from given force constants (32 atoms): 3 s on 4 vCPUs (Intel Xeon).", "phonopy, phonon dispersion from given force constants (32 atoms): 2 s on 4 vCPUs (Intel Xeon).", "Together these used 13 vCPU-hours."]}}